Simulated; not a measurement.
{"formula": "CrMnRu4Ga2", "space_group": "P4/mmm", "property": "relaxed structure and formation energy", "method": {"name": "r²SCAN", "program": "dft", "known_error": "On magnetic metals in our tests, it missed measured formation enthalpies by 0.08 eV per atom and volumes by 2% on average. Its competing phases and elements may have used any of our builds. Put on one zero, their energies agreed within 0.13 meV per atom in nine of ten, but about one magnetic run in fifty ended in another state."}, "notes": ["A learned potential took the relaxation's first steps, and DFT finished it. No distortion of lower symmetry was looked for, except any that an order of spins or orbitals brings, so the crystal may be unstable against one.", "The hull is built from a list of measured and predicted phases of these elements, in the same method. Most of those were relaxed by a learned potential and then loosely by DFT, which in a few left the potential's cell as it was.", "In our tests the cohesive energies of 22 transition metals missed by 0.4 eV per atom on average, and a compound carries its elements' errors in proportion.", "The states at the Fermi level are averaged over about 0.1 eV.", "A label such as Ga1 counts that element's sites, in the structure's order.", "Our list of phases has no other structure of this formula, so none was compared.", "r²SCAN puts the magnetic metals Cr, Fe and Co too low in energy beside many of their compounds, so one that has been made can seem unstable, most of all where that element is among its competing phases. In our tests, the formation energies of CoSb, Co₂P, Zr₂Co, HfCo₂, FeGe, FeSi and Cr₃Si lay about 0.1 to 0.2 eV per atom above measured ones, but those of Pt's alloys with Cr or Fe (CrPt₃, FePt, FePt₃ and Fe₃Pt) lay about as far below.", "r²SCAN can give a metal moments that are too large, or that the real one lacks, and can choose the wrong order."], "caution": "Some of these results are doubtful; see the notes after them.", "structure": {"cell": {"a": 4.224, "c": 5.948}, "sites": [["Cr", "1a", 0, 0, 0], ["Mn", "1d", 0.5, 0.5, 0.5], ["Ru", "4i", 0, 0.5, 0.2522], ["Ga", "1b", 0, 0, 0.5], ["Ga", "1c", 0.5, 0.5, 0]], "relaxed_in": "r²SCAN", "before_relaxation": {"source": "a calculated one from the Open Quantum Materials Database", "space_group": "P4/mmm", "cell": {"a": 4.232, "c": 5.995}, "sites": [["Cr", "1a", 0, 0, 0], ["Mn", "1d", 0.5, 0.5, 0.5], ["Ru", "4i", 0, 0.5, 0.2508], ["Ga", "1b", 0, 0, 0.5], ["Ga", "1c", 0.5, 0.5, 0]]}}, "values": {"formation_energy_eV_per_atom": -0.278, "energy_above_hull_meV_per_atom": 0, "cohesive_energy_eV_per_atom": 4.98, "band_gap_eV": 0.0, "states_at_fermi_level_per_eV_per_atom": 0.74, "unenhanced_sommerfeld_coefficient_mJ_per_K2_per_mol_of_atoms": 1.74, "density_g_per_cm3": 10.18, "volume_Å3_per_atom": 13.26, "magnetic_order": "antiferromagnetic", "kind_of_order_is_decided_in_this_method": true, "net_moment_μB_per_formula_unit": 0.0, "dimensions_of_bonding": 3, "is_polar": false, "nearest_neighbours_Å": {"Mn–Ru": 2.58, "Ru–Ga": 2.58, "Cr–Ru": 2.59}, "neighbours": {"Cr": "8 Ru at 2.59 Å and 6 Ga (2 at 2.97 and 4 at 2.99 Å)", "Mn": "8 Ru at 2.58 Å and 6 Ga (2 at 2.97 and 4 at 2.99 Å)", "Ru": "2 Mn at 2.58 Å, 4 Ga (2 at 2.58 and 2 at 2.59 Å), 2 Cr at 2.59 Å and 6 Ru (1 at 2.95, 4 at 2.99 and 1 at 3.00 Å)", "Ga1": "8 Ru at 2.58 Å, 2 Cr at 2.97 Å and 4 Mn at 2.99 Å", "Ga2": "8 Ru at 2.59 Å, 2 Mn at 2.97 Å and 4 Cr at 2.99 Å"}, "lowest_mixture_of_other_formulas": [{"formula": "Ru2CrGa", "space_group": "Fm-3m", "share_of_atoms": 0.5, "formation_energy_eV_per_atom": -0.207, "structure_is_from": "the Materials Project"}, {"formula": "Ru2MnGa", "space_group": "Fm-3m", "share_of_atoms": 0.5, "formation_energy_eV_per_atom": -0.337, "structure_is_from": "the Materials Project"}], "energy_above_that_mixture_meV_per_atom": -5}, "notes_on_the_results": {"notes": ["The formation energy is relative to antiferromagnetic bcc Cr, antiferromagnetic δ-Mn (lower in r²SCAN than its usual form), hcp Ru and α-Ga.", "In its magnetic order, a distortion shifts atoms by up to 0.01 Å, which is averaged out in the structure that is given."]}, "run_times": {"relaxation_and_ground_state": ["The learned potential PET-OMat, first guess at the structure, which DFT may not use (8 atoms): 9 s on 4 vCPUs (AMD EPYC).", "r²SCAN single point, 2 runs (8 atoms, spin-polarised): 22 s (96 k-points) and 34 s (400 k-points, light settings) on 4 vCPUs (AMD EPYC).", "r²SCAN relaxation, 3 runs (spin-polarised): from 12 s (8 atoms, 392 k-points, 6 steps) to 30 s (16 atoms, 200 k-points, 5 steps) on 16 vCPUs (AMD EPYC), summing to 64 s.", "r²SCAN single point, 9 runs: from 9 s (8 atoms, 400 k-points, light settings) to 38 s (16 atoms, 200 k-points, spin-polarised, light settings) on 4 vCPUs (AMD EPYC), summing to 2.9 min.", "r²SCAN single point, 8 runs (spin-polarised): from 11 s (16 atoms, 200 k-points, light settings) to 50 s (16 atoms, 432 k-points) on 16 vCPUs, summing to 2.9 min.", "r²SCAN single point with band energies (16 atoms, 432 k-points, bands at 204 k-points, spin-polarised): 76 s on 16 vCPUs (AMD EPYC).", "Together these used 1.7 vCPU-hours."]}}